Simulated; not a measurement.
{"formula": "Sr11Os4O24", "space_group": "C2/c", "property": "effective masses", "method": {"name": "r²SCAN without spin–orbit coupling or phonons, as the bare bands' conductivity masses, averaged over each edge's carriers at 300 K", "program": "The DFT code and BoltzTraP2 26.3.1"}, "notes": ["A carrier's mass is the harmonic mean over directions.", "The distance to the next band is the least at one k-point, among the states within 0.1 eV of the edge.", "Spin–orbit coupling on its heavy atoms can change the masses markedly.", "The moments are held in their order, which a real crystal may have lost at 300 K. Another order, even of nearly the same energy, can halve or double a heavy mass.", "Coordinates of k are in the reciprocal axes of the conventional cell.", "The remaining notes are on the crystal's structure and ground state.", "The ground state's band edges weren't searched for again with spin–orbit coupling, so its gap with that may be too wide. The ground state's two gaps alone don't show whether spin–orbit coupling has inverted the bands.", "The magnetic orders were compared without spin–orbit coupling, which is strong on Os, and can change which is lowest.", "r²SCAN can choose the wrong magnetic order, or give one to a crystal that really has none."], "caution": "Some of these results are doubtful; see the notes after them.", "values": {"electron_mass_mₑ": 9.4, "electron_masses_by_direction_mₑ": {"along b": 8.0, "at 4° from the normal to the ab plane": 8.4, "at 4° from a": 13}, "electron_density_of_states_mass_mₑ": 5.5, "effective_density_of_conduction_states_at_300_K_per_cm3": 3.2e+20, "conduction_bottom_at": "Γ", "distance_to_the_next_conduction_band_of_its_spin_eV": 0.0, "hole_mass_mₑ": 19, "hole_masses_by_direction_mₑ": {"at 17° from c": 12, "along b": 22, "at 17° from the normal to the bc plane": 30}, "hole_density_of_states_mass_mₑ": 12, "effective_density_of_valence_states_at_300_K_per_cm3": 1e+21, "valence_top_at": "zone-boundary point k = (0.5, 0.5, 0)", "distance_to_the_next_valence_band_of_its_spin_eV": 0.0}, "structure": {"cell": {"a": 16.53, "b": 16.03, "c": 11.689, "beta": 134.98}, "sites": [["Sr", "4e", 0, 0.1121, 0.25], ["Sr", "4e", 0, 0.6383, 0.25], ["Sr", "4e", 0, 0.8766, 0.25], ["Sr", "8f", 0.0238, 0.2809, 0.4876], ["Sr", "8f", 0.2049, 0.1372, 0.1922], ["Sr", "8f", 0.2135, 0.469, 0.4395], ["Sr", "8f", 0.237, 0.1127, 0.7821], ["Os", "4a", 0, 0, 0], ["Os", "4b", 0, 0.5, 0], ["Os", "4c", 0.25, 0.25, 0], ["Os", "4d", 0.25, 0.25, 0.5], ["O", "8f", 0.0128, 0.1176, 0.537], ["O", "8f", 0.075, 0.4161, 0.1534], ["O", "8f", 0.0973, 0.4759, 0.9709], ["O", "8f", 0.1042, 0.4213, 0.6672], ["O", "8f", 0.116, 0.0027, 0.5039], ["O", "8f", 0.1205, 0.0181, 0.239], ["O", "8f", 0.1234, 0.2262, 0.2766], ["O", "8f", 0.1325, 0.2687, 0.0037], ["O", "8f", 0.1376, 0.2529, 0.7724], ["O", "8f", 0.1723, 0.334, 0.4983], ["O", "8f", 0.1872, 0.1712, 0.5414], ["O", "8f", 0.2255, 0.1326, 0.9886]], "relaxed_in": "r²SCAN", "starting_structure": "a measured one from the Crystallography Open Database"}, "ground_state": {"method": "r²SCAN", "program": "dft", "energy_above_hull_meV_per_atom": 0, "magnetic_order": "antiferromagnetic"}, "notes_on_the_results": {"notes": ["The gap of these bands, 0.23 eV, is well under HSE06's, 1.30, but HSE06 can overstate the gaps of such compounds, so either may be the nearer.", "The real crystal may be a metal, without these band edges.", "The remaining notes are on the crystal's structure and ground state.", "The crystal's structure is within 0.1 Å of space group I4_1/a.", "Without a U, the gap in r²SCAN of a compound with moments on an open d shell can be several times too narrow."], "on_the_method": {"known_error": "We have no test on magnets or on bands as narrow as its electrons' and holes', whose masses depend strongly on the functional, and whose real carriers often hop as small polarons."}}, "run_times": {"this_property": ["r²SCAN single point with band energies, 8 runs (78 atoms, 48 k-points, spin-polarised): from 2.7 min (bands at 14 k-points) to 18 min (bands at 160 k-points) on 16 vCPUs (Intel Xeon), summing to 86 min.", "BoltzTraP2, band interpolation and Boltzmann transport (78 atoms, 32 bands, 255 irreducible k-points): 7 s on 4 vCPUs (Intel Xeon).", "Together these used 23 vCPU-hours."]}}